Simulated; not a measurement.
{"series": "Exchange of X in WO2X2 with SiH4, giving the hydride and SiH3–X, in the gas", "what_changes": "the ligand X", "about": "These values are gathered from the members' own records, and the series may have further members that aren't given here. A pair of members is compared in the methods that have both. The methods disagree on it if two put it in opposite orders, each by more than any stated margin, and it's otherwise too close to tell if one is within that margin. Signs are counted likewise. A percentage is null where the mean size is within the margin. Agreement between methods doesn't show that they're right.", "quantities": [{"quantity": "the reaction's enthalpy at 298 K, in kJ/mol", "methods_and_checks": ["Single points, in Gaussian bases, on PBE0-D3(BJ) structures, with shared vibrational and spin–orbit terms. CCSD(T) is in a triple-zeta basis, with MP2's correction to quadruple zeta. A member may never have been made. The check that follows covers only the members that are marked as within it. On 30 measured exchange enthalpies (nearly all the mean, per ligand, of replacing all of a centre's halides, methyls or hydrides with HF or water), ωB97M-V is off by a mean of 5 kJ/mol (11%), and passes the marks that were set beforehand."], "members": [{"member": "WO2F2 (X = F)", "ωB97M-V": 1.7, "PBE0-D3(BJ)": 10.3, "r²SCAN-D4": 17.9, "ωB97M(2)": 2.2, "CCSD(T)": -0.1}, {"member": "WO2Cl2 (X = Cl)", "ωB97M-V": 35.8, "PBE0-D3(BJ)": 43.8, "r²SCAN-D4": 51.4, "ωB97M(2)": 44.4, "CCSD(T)": 43.1}, {"member": "WO2Br2 (X = Br)", "ωB97M-V": 42.2, "PBE0-D3(BJ)": 49.8, "r²SCAN-D4": 57.3, "ωB97M(2)": 54.4, "CCSD(T)": 52.5}, {"member": "WO2I2 (X = I)", "ωB97M-V": 48.1, "PBE0-D3(BJ)": 55.1, "r²SCAN-D4": 62.0, "ωB97M(2)": 64.3, "CCSD(T)": 61.7}], "agreement": {"margin": 4.0, "all methods": {"on_each_member's_sign": {"agree": 3, "disagree": 0, "too_close_to_tell": 1}, "on_each_pair's_order": {"agree": 6, "disagree": 0}}, "PBE0-D3(BJ) against ωB97M-V": {"on_each_member's_sign": {"agree": 3, "disagree": 0, "too_close_to_tell": 1}, "on_each_pair's_order": {"agree": 6, "disagree": 0}, "mean_difference": 7.8, "mean_absolute_difference_as_percent_of_the_mean_size": 24.4, "mean_absolute_difference_in_changes_between_members_as_percent_of_their_mean_size": 3.6}, "r²SCAN-D4 against ωB97M-V": {"on_each_member's_sign": {"agree": 3, "disagree": 0, "too_close_to_tell": 1}, "on_each_pair's_order": {"agree": 6, "disagree": 0}, "mean_difference": 15.2, "mean_absolute_difference_as_percent_of_the_mean_size": 47.6, "mean_absolute_difference_in_changes_between_members_as_percent_of_their_mean_size": 5.1}, "ωB97M(2) against ωB97M-V": {"on_each_member's_sign": {"agree": 3, "disagree": 0, "too_close_to_tell": 1}, "on_each_pair's_order": {"agree": 6, "disagree": 0}, "mean_difference": 9.37, "mean_absolute_difference_as_percent_of_the_mean_size": 29.3, "mean_absolute_difference_in_changes_between_members_as_percent_of_their_mean_size": 34.8}, "CCSD(T) against ωB97M-V": {"on_each_member's_sign": {"agree": 3, "disagree": 0, "too_close_to_tell": 1}, "on_each_pair's_order": {"agree": 6, "disagree": 0}, "mean_difference": 7.35, "mean_absolute_difference_as_percent_of_the_mean_size": 25.8, "mean_absolute_difference_in_changes_between_members_as_percent_of_their_mean_size": 33.8}}}, {"quantity": "the saddle point's enthalpy over the separate reactants at 298 K, in kJ/mol", "methods_and_checks": ["Single points, in Gaussian bases, on PBE0-D3(BJ) structures, with shared vibrational and spin–orbit terms. CCSD(T) is in a triple-zeta basis, with MP2's correction to quadruple zeta. A member may never have been made. The check that follows covers only the members that are marked as within it. A check on 9 measured activation energies (of β-hydride elimination from alkyls of B, Al and Ga, and of the decay of SiH4, Si2H6 and GeH4) missed its marks, as only 5 gave a saddle in PBE0. With ωB97M-V added for such saddles, 9 of the same cases give one, and ωB97M-V is off by a mean of 10 kJ/mol (6.3%), and most on Si2H6, whose saddle lies under its products. Its changes between like molecules are 83% off, and too few are clear for a verdict. Any complex of the two reactants isn't calculated here. Where a Lewis acid meets a base such as NH3 or H2O, the barrier from their complex can be higher by 100 kJ/mol or more."], "members": [{"member": "WO2F2 (X = F)", "ωB97M-V": 62.9, "PBE0-D3(BJ)": 61.9, "r²SCAN-D4": 63.3, "ωB97M(2)": 59.5, "CCSD(T)": 63.1}, {"member": "WO2Cl2 (X = Cl)", "ωB97M-V": 104.1, "PBE0-D3(BJ)": 95.5, "r²SCAN-D4": 102.3, "ωB97M(2)": 103.9, "CCSD(T)": 106.8}, {"member": "WO2Br2 (X = Br)", "ωB97M-V": 107.2, "PBE0-D3(BJ)": 96.6, "r²SCAN-D4": 104.7, "ωB97M(2)": 108.4, "CCSD(T)": 109.9}, {"member": "WO2I2 (X = I)", "ωB97M-V": 111.1, "PBE0-D3(BJ)": 99.1, "r²SCAN-D4": 109.3, "ωB97M(2)": 114.7, "CCSD(T)": 115.8}], "agreement": {"margin": 4.0, "all methods": {"on_each_member's_sign": {"agree": 4, "disagree": 0}, "on_each_pair's_order": {"agree": 3, "disagree": 0, "too_close_to_tell": 3}}, "PBE0-D3(BJ) against ωB97M-V": {"on_each_member's_sign": {"agree": 4, "disagree": 0}, "on_each_pair's_order": {"agree": 3, "disagree": 0, "too_close_to_tell": 3}, "mean_difference": -8.05, "mean_absolute_difference_as_percent_of_the_mean_size": 8.4, "mean_absolute_difference_in_changes_between_members_as_percent_of_their_mean_size": 23.7}, "r²SCAN-D4 against ωB97M-V": {"on_each_member's_sign": {"agree": 4, "disagree": 0}, "on_each_pair's_order": {"agree": 4, "disagree": 0, "too_close_to_tell": 2}, "mean_difference": -1.42, "mean_absolute_difference_as_percent_of_the_mean_size": 1.7, "mean_absolute_difference_in_changes_between_members_as_percent_of_their_mean_size": 5.9}, "ωB97M(2) against ωB97M-V": {"on_each_member's_sign": {"agree": 4, "disagree": 0}, "on_each_pair's_order": {"agree": 4, "disagree": 0, "too_close_to_tell": 2}, "mean_difference": 0.3, "mean_absolute_difference_as_percent_of_the_mean_size": 2.2, "mean_absolute_difference_in_changes_between_members_as_percent_of_their_mean_size": 15.2}, "CCSD(T) against ωB97M-V": {"on_each_member's_sign": {"agree": 4, "disagree": 0}, "on_each_pair's_order": {"agree": 4, "disagree": 0, "too_close_to_tell": 2}, "mean_difference": 2.58, "mean_absolute_difference_as_percent_of_the_mean_size": 2.7, "mean_absolute_difference_in_changes_between_members_as_percent_of_their_mean_size": 9.1}}}]}